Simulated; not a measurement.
{"reaction": "[WO₂(HPO₄)(OH)₂(H₂O)]²⁻ + H₃PO₄ ⇌ [WO₂(HPO₄)(H₂PO₄)(OH)(H₂O)]²⁻ + H₂O", "what": "Exchange of hydroxide, oxide or water for H₃PO₄, to give W(VI) with 2 × phosphate, at a net charge of −2", "ligand": {"name": "phosphate", "as_a_neutral_molecule": "H₃PO₄", "SMILES_without_its_movable_protons,_and_with_its_donors_numbered": "[O-:1]P([O-:2])([O-:3])=[O:4]"}, "about": "An equilibrium in water at 25 °C and infinite dilution, of the sort that decides what wet etches, cleans and polishes dissolve and keep in solution. A complex here has one central atom, and is given in its lowest form found, with whatever number of bound waters that has. Ions and ligands are crossed to fill series, so many of these species would really precipitate, polymerise or react further, or form too slowly to be seen, and none of that is considered.", "series": ["Exchange of hydroxide, oxide or water for H₃PO₄, to give M(VI) with 2 × phosphate, at a net charge of −2", "Exchange of hydroxide, oxide or water for L, with a charge of 0, to give W(VI) with 2 × L, at a net charge of −2", "Exchange of hydroxide, oxide or water for H₃PO₄, to give W(VI) with n × phosphate, at a net charge of −2", "Exchange of hydroxide, oxide or water for H₃PO₄, to give W(VI) with 2 × phosphate, at a net charge of q"], "method": {"solvent": "There are two models of the water, both inside a continuum. The fuller one gives each solute 12 explicit outer waters, beyond any that are bound to its centre. The other has no outer waters. The continuum has no hydrogen bonds, and hydrates small or highly charged ions too weakly, so without outer waters a reaction that neutralises charge is often too favourable by many powers of ten.", "structures": "The learned potential OrbMol-v2, with a cheap continuum and corrections from DFT, searched the number of bound waters, the donors, the protons' places, the shape and the conformation. The lowest forms were then relaxed in B3LYP-D4 by PySCF, in C-PCM water with SMD's radii, with def2-SVP on H to F, def2-TZVP on heavier atoms (less the main groups' f functions), and diffuse functions on N, chalcogens and halogens. They were ranked by their free energy in ωB97M-V, the main method, less 8 kJ/mol for each bound water, which is our estimate of its gain from outer waters. The lowest was given outer waters, as were any close second and any likely form with one or two more bound waters, which may last only among outer ones. The lowest of those was then taken, by that method and the potential's vibrations, or by DFT's own where those were in doubt. It's used in every method. The model with no outer waters uses the form from which that cluster was begun, which needn't be its own lowest. Except under its clusters, a species is described below as it is with no outer waters.", "outer_waters": "The learned potential searched about 250 arrangements of the outer waters on that form, and B3LYP-D4 relaxed the whole of the likeliest cluster in which the solute keeps its protons and ligands. Its vibrations are from one-sided differences of DFT's forces, less the potential's estimate of their anharmonic error. A solute X has the chemical potential of X(H₂O)₁₂, less that of (H₂O)₁₂ at a twelfth of the liquid's concentration. One minimum so stands for the liquid's many arrangements. Bound waters may come off as it relaxes, which leaves more than 12 outer ones, and those further ones are subtracted at water's own chemical potential. The solute's conformation isn't searched again among the waters, so it may keep an inner hydrogen bond that they would really open. A free ligand, or an ion with only water's ligands, usually has the mean of two or three independent searches. Any CCSD(T) value with outer waters is ωB97M-V's, plus what CCSD(T) changes in the reaction without them, in which each proton is for this counted as H₃O⁺ less H₂O. There is none if a species has another form among the waters.", "free_energies": "All methods share the terms for nuclear motion: a rigid rotor with B3LYP-D4's unscaled harmonic vibrations, from differences of its forces, with Grimme's free-rotor entropy for modes under about 100 cm⁻¹. Small imaginary wavenumbers, which waters' nearly free turns often give, count as real. The terms include the spin's multiplicity and the symmetry number, which for a complex and its clusters is that of its donors on the nearest ideal polyhedron, halved if it's chiral and its ligand isn't. A linear complex has the whole molecule's, if that is larger. Other forms, conformers and orbital degeneracy aren't counted. Solutes are at 1 mol/L, and water is the pure liquid.", "stand_ins": "So it searched again, with a closed-shell element standing in for the centre, for the forms and outer waters of [WO₂(HPO₄)(OH)₂(H₂O)]²⁻, and for the forms and outer waters of [WO₂(HPO₄)(H₂PO₄)(OH)(H₂O)]²⁻. DFT relaxed both results with the real element, and the second was taken if it was clearly lower or a new form.", "energies": "Final energies are single points by PySCF, in the def2-TZVPD basis with density fitting, in SMD's continuum of water at 25 °C, with SMD18's radii for Br and I and at least 2 Å for each metal. Elements past Kr have def2's scalar-relativistic core potentials, and there is no other relativity, no spin–orbit coupling and no counterpoise correction. The second continuum is C-PCM, with 1.2 times the van der Waals radii (1.32 Å for H, and at least 2.4 Å for metals) and no surface tensions. The values in a vacuum are on the same structures. There most ions with two or more negative charges don't bind their last electrons, which only the basis holds in. CCSD(T) is a composite estimate of its basis limit in a vacuum, with ωB97M-V's solvation energy added: Hartree–Fock in quadruple zeta, MP2's correlation extrapolated from triple and quadruple zeta (both by PySCF), and Psi4's DLPNO-CCSD(T) less its local MP2 in triple zeta, with its normal cut-offs, but for a tight one on pairs and looser ones on triples. The bases are jun-cc-pV(n+d)Z for H, B to F and Al to Cl, cc-pwCVnZ for the d block, and aug-cc-pwCVnZ less its highest diffuse shell for the heavier p block, with core potentials from Cu on. The d block's outer cores and the heavier p block's d shells are correlated, and other cores are frozen. On 14 small reactions of ours, the local approximation was 0.014 eV (0.6% of their mean size) from canonical CCSD(T) on average, and at most 0.04 eV (3%), and bound every complex a little too weakly. The local approximation can err more for a metal's oxo ions than for other species. On seven such reactions it was within 0.04 eV of canonical CCSD(T) for four, and off by 1.0, 2.2 and 2.3 powers of ten for the rest, the last being for HMnO₄'s pKa with no outer waters, which it puts at −2.0 against the canonical −4.3 (about 50% off).", "water": "With outer waters, a water molecule's chemical potential is the step from (H₂O)₁₂ to (H₂O)₁₃, by the means of about 16 searches of each. Without them, it's that of one molecule in the continuum, at 55.34 mol/L.", "properties": "Charges, spins and Wiberg's bond orders are of ωB97M-V's orbitals in SMD, in intrinsic atomic orbitals that are built on the free atoms' Hartree–Fock orbitals. The frontier levels are that calculation's too, where the lowest empty one is often a diffuse state, and the dipole is about the centre of mass.", "tests": "Of 464 species that were searched again with twice the starts, 13 came out over 14 kJ/mol lower with outer waters, which is 2.5 powers of ten in a constant, and 13 as much higher. The largest fall was 25 kJ/mol. Of 925 searches of outer waters on ions that had several, 1 ended over 25 kJ/mol above their middle one, or the lower of two. Such a stray is left out, but wouldn't be noticed in a complex with a ligand, which nearly always has only one. In 189 reactions with no outer waters, ωB97M-V/def2-QZVPPD was 2.9 kJ/mol from the main method on average (4.2% of their free energies' mean size). In 189 reactions with no outer waters, ωB97M-V by Psi4 was 0.9 kJ/mol from the main method on average (1.3% of their free energies' mean size).", "runs": "The runs below include those on rival forms, whose warnings needn't apply to the forms that are used."}, "results": [{"model": "with 12 outer waters", "equation": "[WO₂(HPO₄)(OH)₂(H₂O)]²⁻ + H₃PO₄ ⇌ [WO₂(HPO₄)(H₂PO₄)(OH)(H₂O)]²⁻ + H₂O", "known_error": "We found too few measured constants of this sort to check it. As a rough guide, this is the check of our binding constants. Against 553 binding constants that were measured, or follow from measured constants, ωB97M-V's values with 12 outer waters were 2.5 powers of ten off on average (50% of their mean size), with a mean error of +1.8.", "scatter": "Independent searches of one solute's outer waters scatter by about 6 kJ/mol, which here is a standard deviation of about 1.5 in the value.", "log₁₀ K of exchange": {"ωB97M-V": 3.0, "PBE0-D3(BJ)": 2.8, "r²SCAN-D4": 1.6, "CCSD(T)": 3.7}, "agreement": "The 4 methods agree in sign, and span 2.1, or 70% of ωB97M-V's value. They share the structures and the model of the water, whose errors aren't in that spread."}, {"model": "with no outer waters", "equation": "[WO₂(HPO₄)(OH)₂(H₂O)]²⁻ + H₃PO₄ ⇌ [WO₂(HPO₄)(H₂PO₄)(OH)(H₂O)]²⁻ + H₂O", "known_error": "We found too few measured constants of this sort to check it. As a rough guide, this is the check of our binding constants. Against 553 binding constants that were measured, or follow from measured constants, ωB97M-V's values with no outer waters were 9.3 powers of ten off on average (185% of their mean size), with a mean error of +9.3.", "log₁₀ K of exchange": {"ωB97M-V": 9.3, "PBE0-D3(BJ)": 10.1, "r²SCAN-D4": 9.8, "LC-ωPBE-D3(BJ)": 10.2, "CCSD(T)": 10.0}, "agreement": "The 5 methods agree in sign, and span 0.9, or 10% of ωB97M-V's value. They share the structures and the model of the water, whose errors aren't in that spread.", "in_another_continuum": {"ωB97M-V in C-PCM": 10.7}}], "free_energy's_parts_kJ_per_mol": {"ωB97M-V energy in a vacuum": -158.5, "ωB97M-V SMD solvation": 84.4, "B3LYP-D4 nuclear motion, with spin and symmetry": 21.1, "total with no outer waters": -53.0, "ωB97M-V change to the model with outer waters": 35.7, "total with 12 outer waters": -17.3}, "species": [{"species": "[WO₂(HPO₄)(OH)₂(H₂O)]²⁻", "spin": "singlet", "coordination_number": 6, "shape": "distorted octahedral", "opposite_each_other": ["H₂O and O", "O and phosphoryl O of HPO₄", "OH and OH"], "bonds_to_the_centre": [{"donor": "phosphoryl O of HPO₄", "B3LYP-D4_lengths_Å": [2.115], "ωB97M-V_bond_orders": [0.41]}, {"donor": "O", "B3LYP-D4_lengths_Å": [1.744, 1.749], "ωB97M-V_bond_orders": [1.61, 1.61]}, {"donor": "OH", "B3LYP-D4_lengths_Å": [1.964, 1.992], "ωB97M-V_bond_orders": [0.71, 0.65]}, {"donor": "H₂O", "B3LYP-D4_lengths_Å": [2.392], "ωB97M-V_bond_orders": [0.2]}], "ωB97M-V_charges_e": {"W": 2.06, "HPO₄": -1.63, "O, on average": -0.76, "OH, on average": -0.46, "H₂O": 0.02}, "the_ligands'_movable_protons_are_on": {"phosphoryl O": 1}, "most_positive_proton": {"on": "O", "ωB97M-V_charge_e": 0.415, "B3LYP-D4_bond_length_Å": 0.969}, "ωB97M-V_levels_eV": {"highest filled": -9.752, "lowest empty": 0.874}, "ωB97M-V_dipole_D": 11.54, "ωB97M-V_SMD_solvation_energy_kJ_per_mol": -818.7, "CCSD_T1_diagnostic": 0.0195, "B3LYP-D4_zero_point_energy_kJ_per_mol": 223.7, "symmetry_number": 1, "searched": {"relaxations by the learned potential": 1320, "constitutions ranked by DFT": 122, "forms that DFT began to relax": 32}, "other_forms": [{"form": "[WO₂(PO₄)(OH)(H₂O)]²⁻", "spin": "singlet", "shape": "octahedral", "donors": {"phosphoryl O of PO₄": 2, "O": 2, "H₂O": 1, "OH": 1}, "free_energy_above_it_with_no_outer_waters_kJ_per_mol": {"ωB97M-V": -3.9, "PBE0-D3(BJ)": -3.5, "r²SCAN-D4": -1.0, "LC-ωPBE-D3(BJ)": -4.0}}, {"form": "[WO₃(H₂PO₄)(OH)]²⁻", "spin": "singlet", "shape": "trigonal bipyramidal", "donors": {"phosphoryl O of H₂PO₄": 1, "O": 3, "OH": 1}, "the_ligands'_movable_protons_are_on": {"phosphoryl O": 2}, "free_energy_above_it_with_no_outer_waters_kJ_per_mol": {"ωB97M-V": -0.8, "PBE0-D3(BJ)": -7.1, "r²SCAN-D4": -2.3, "LC-ωPBE-D3(BJ)": 0.1}}], "forms_compared_with_outer_waters": {"about": "Each is from its own search, and as DFT left it. Their free energies are by ωB97M-V and the learned potential's vibrations, and are unsure by about 10 kJ/mol. ", "forms": [{"form": "[WO₂(HPO₄)(OH)₂(H₂O)]²⁻", "spin": "singlet", "shape": "octahedral", "donors": {"phosphoryl O of HPO₄": 1, "O": 2, "OH": 2, "H₂O": 1}, "the_ligands'_movable_protons_are_on": {"phosphoryl O": 1}, "free_energy_kJ_per_mol": 0}, {"form": "[WO₂(PO₄)(OH)(H₂O)]²⁻", "spin": "singlet", "shape": "octahedral", "donors": {"phosphoryl O of PO₄": 2, "O": 2, "H₂O": 1, "OH": 1}, "free_energy_kJ_per_mol": 8}]}, "its_clusters_with_outer_waters": [{"hydrogen_bonds_given_to_the_outer_waters": 3, "hydrogen_bonds_taken_from_them": 10, "ωB97M-V_charge_on_them_e": -0.38, "B3LYP-D4_bonds_to_the_centre_Å": {"phosphoryl O of HPO₄": [2.12], "O": [1.749, 1.765], "OH": [1.95, 1.968], "H₂O": [2.356]}, "ωB97M-V_chemical_potential_less_that_with_no_outer_waters_kJ_per_mol": -35.4}]}, {"species": "H₃PO₄", "spin": "singlet", "the_ligands'_movable_protons_are_on": {"phosphoryl O": 3}, "most_positive_proton": {"on": "O", "ωB97M-V_charge_e": 0.447, "B3LYP-D4_bond_length_Å": 0.974}, "ωB97M-V_most_negative_donor's_charge_e": -1.07, "ωB97M-V_levels_eV": {"highest filled": -11.411, "lowest empty": 0.732}, "ωB97M-V_dipole_D": 5.22, "ωB97M-V_SMD_solvation_energy_kJ_per_mol": -77.8, "CCSD_T1_diagnostic": 0.0125, "B3LYP-D4_zero_point_energy_kJ_per_mol": 125.3, "symmetry_number": 1, "searched": {"relaxations by the learned potential": 176, "constitutions ranked by DFT": 1, "forms that DFT began to relax": 5}, "its_clusters_with_outer_waters": [{"hydrogen_bonds_given_to_the_outer_waters": 3, "hydrogen_bonds_taken_from_them": 3, "ωB97M-V_charge_on_them_e": 0.23, "ωB97M-V_chemical_potential_less_that_with_no_outer_waters_kJ_per_mol": -22.8}, {"hydrogen_bonds_given_to_the_outer_waters": 3, "hydrogen_bonds_taken_from_them": 5, "ωB97M-V_charge_on_them_e": 0.2, "ωB97M-V_chemical_potential_less_that_with_no_outer_waters_kJ_per_mol": -31.6}, {"hydrogen_bonds_given_to_the_outer_waters": 3, "hydrogen_bonds_taken_from_them": 4, "ωB97M-V_charge_on_them_e": 0.23, "ωB97M-V_chemical_potential_less_that_with_no_outer_waters_kJ_per_mol": -32.0}]}, {"species": "[WO₂(HPO₄)(H₂PO₄)(OH)(H₂O)]²⁻", "spin": "singlet", "coordination_number": 6, "shape": "distorted octahedral", "opposite_each_other": ["H₂O and O", "O and phosphoryl O of H₂PO₄", "OH and phosphoryl O of HPO₄"], "bonds_to_the_centre": [{"donor": "phosphoryl O of HPO₄", "B3LYP-D4_lengths_Å": [1.99], "ωB97M-V_bond_orders": [0.59]}, {"donor": "phosphoryl O of H₂PO₄", "B3LYP-D4_lengths_Å": [2.158], "ωB97M-V_bond_orders": [0.35]}, {"donor": "O", "B3LYP-D4_lengths_Å": [1.74, 1.748], "ωB97M-V_bond_orders": [1.65, 1.59]}, {"donor": "OH", "B3LYP-D4_lengths_Å": [1.944], "ωB97M-V_bond_orders": [0.77]}, {"donor": "H₂O", "B3LYP-D4_lengths_Å": [2.336], "ωB97M-V_bond_orders": [0.22]}], "ωB97M-V_charges_e": {"W": 2.06, "H₂PO₄": -0.81, "HPO₄": -1.42, "O, on average": -0.73, "OH": -0.43, "H₂O": 0.06}, "the_ligands'_movable_protons_are_on": {"phosphoryl O": 3}, "most_positive_proton": {"on": "O", "ωB97M-V_charge_e": 0.435, "B3LYP-D4_bond_length_Å": 0.973}, "ωB97M-V_levels_eV": {"highest filled": -10.003, "lowest empty": 0.773}, "ωB97M-V_dipole_D": 16.33, "ωB97M-V_SMD_solvation_energy_kJ_per_mol": -781.2, "CCSD_T1_diagnostic": 0.0184, "B3LYP-D4_zero_point_energy_kJ_per_mol": 289.4, "symmetry_number": 0.5, "searched": {"relaxations by the learned potential": 616, "constitutions ranked by DFT": 64, "forms that DFT began to relax": 18}, "other_forms": [{"form": "[WO₂(HPO₄)₂]²⁻", "spin": "singlet", "shape": "octahedral", "donors": {"phosphoryl O of HPO₄": 4, "O": 2}, "the_ligands'_movable_protons_are_on": {"phosphoryl O": 2}, "free_energy_above_it_with_no_outer_waters_kJ_per_mol": {"ωB97M-V": 0.7, "PBE0-D3(BJ)": 7.3, "r²SCAN-D4": 11.0, "LC-ωPBE-D3(BJ)": 4.0}}, {"form": "[WO₂(H₂PO₄)(PO₄)(H₂O)]²⁻", "spin": "singlet", "shape": "octahedral", "donors": {"phosphoryl O of PO₄": 2, "phosphoryl O of H₂PO₄": 1, "O": 2, "H₂O": 1}, "the_ligands'_movable_protons_are_on": {"phosphoryl O": 2}, "free_energy_above_it_with_no_outer_waters_kJ_per_mol": {"ωB97M-V": 16.1, "PBE0-D3(BJ)": 14.4, "r²SCAN-D4": 19.0, "LC-ωPBE-D3(BJ)": 15.6}}], "B3LYP-D4_harmonic_wavenumbers_cm⁻¹": "28 33 85 98 126 140 155 166 176 186 204 224 247 264 280 284 294 309 338 353 368 375 395 403 415 476 485 498 504 517 530 583 591 636 733 815 847 862 892 932 946 950 957 1010 1020 1063 1109 1150 1181 1322 1602 2235 3123 3529 3749 3788 3795", "B3LYP-D4_atoms_Å": "W 0.000 0.000 0.000; O -1.174 0.067 -1.810; P -1.153 -0.495 -3.231; O -0.516 0.571 -4.186; O -0.530 -1.854 -3.337; O -2.657 -0.638 -3.752; O 1.483 0.416 -1.261; P 2.079 1.700 -1.966; O 3.548 1.549 -2.186; O 1.244 2.029 -3.190; O 1.878 2.877 -0.877; O 0.962 -0.543 1.344; O -1.618 -0.877 0.626; O -0.328 1.675 0.378; O 0.503 -2.087 -0.923; H 0.231 1.170 -3.753; H -3.154 0.198 -3.786; H 1.031 2.785 -0.387; H -2.373 -0.822 0.019; H 0.147 -2.160 -1.856; H 0.101 -2.812 -0.419", "its_clusters_with_outer_waters": [{"hydrogen_bonds_given_to_the_outer_waters": 4, "hydrogen_bonds_taken_from_them": 11, "ωB97M-V_charge_on_them_e": -0.21, "B3LYP-D4_bonds_to_the_centre_Å": {"phosphoryl O of HPO₄": [2.013], "phosphoryl O of H₂PO₄": [2.08], "O": [1.747, 1.755], "OH": [1.934], "H₂O": [2.305]}, "ωB97M-V_chemical_potential_less_that_with_no_outer_waters_kJ_per_mol": -37.5}], "the_first_cluster's_B3LYP-D4_atoms_Å": "W 0.000 0.000 0.000; O -0.606 0.257 -1.973; P -0.536 -0.176 -3.437; O 0.393 0.856 -4.178; O -0.107 -1.595 -3.638; O -1.986 0.022 -4.047; O 1.772 0.639 -0.711; P 2.461 1.766 -1.570; O 3.667 1.211 -2.281; O 1.442 2.422 -2.496; O 2.980 2.833 -0.515; O 0.664 -0.664 1.473; O -1.653 -0.995 0.134; O -0.576 1.583 0.491; O 0.797 -1.911 -1.013; H 0.835 1.533 -3.525; H -2.320 0.979 -3.926; H 2.271 3.190 0.117; H -2.328 -0.943 -0.593; H 0.498 -2.013 -1.944; H 0.648 -2.780 -0.556; O -0.159 5.625 -0.388; H -0.915 6.052 0.042; H -0.546 4.889 -0.923; O 1.131 3.690 1.118; H 0.695 4.457 0.675; H 0.486 2.956 1.015; O 3.803 -1.195 0.443; H 3.323 -1.858 0.988; H 3.113 -0.562 0.171; O 3.242 0.752 -4.997; H 2.279 0.620 -4.989; H 3.444 0.940 -4.052; O -0.964 3.354 -1.705; H -1.071 2.781 -0.918; H -0.072 3.068 -2.037; O 0.434 -4.204 0.347; H 0.335 -5.030 -0.149; H -0.443 -4.025 0.780; O -3.581 -0.997 -1.793; H -3.188 -0.679 -2.629; H -4.274 -0.352 -1.585; O -1.823 -3.312 1.518; H -1.821 -2.449 1.027; H -2.658 -3.739 1.277; O -2.718 2.480 -3.617; H -3.609 2.531 -3.238; H -2.109 2.811 -2.903; O 2.461 -2.660 -4.063; H 3.058 -2.232 -3.406; H 1.590 -2.233 -3.932; O 4.249 -1.454 -2.307; H 4.142 -1.630 -1.348; H 4.048 -0.488 -2.358; O 2.210 -2.861 2.062; H 1.750 -3.518 1.500; H 1.612 -2.081 2.006"}], "run_times": ["a search by a learned potential (OrbMol-v2, with a cheap continuum), with single points by B3LYP-D4 in C-PCM water in PySCF (19 atoms): 156 s on 16 vCPUs (AMD EPYC).", "relaxation of the likeliest forms by B3LYP-D4 in C-PCM water, in PySCF, 6 runs (13 to 19 atoms): 154 to 452 s each on 8 vCPUs (AMD EPYC, Intel Xeon).", "a search by a learned potential (OrbMol-v2, with a cheap continuum), with single points and forces by B3LYP-D4 in C-PCM water in PySCF, 3 runs (19 to 24 atoms): 324 to 850 s each on 16 vCPUs (AMD EPYC).", "a search by a learned potential (OrbMol-v2, with a cheap continuum and a closed-shell stand-in for the centre), with single points by B3LYP-D4 in C-PCM water in PySCF (19 atoms): 163 s on 16 vCPUs (AMD EPYC).", "a search by a learned potential (OrbMol-v2, with a cheap continuum and a closed-shell stand-in for the centre), with single points and forces by B3LYP-D4 in C-PCM water in PySCF, 3 runs (19 to 24 atoms): 303 to 1,000 s each on 16 vCPUs (AMD EPYC).", "a search by a learned potential (OrbMol-v2, with a cheap continuum), with single points by B3LYP-D4 in C-PCM water in PySCF, 2 runs (3 to 8 atoms): 18 to 64 s each on 8 vCPUs (AMD EPYC).", "relaxation of the likeliest forms by B3LYP-D4 in C-PCM water, in PySCF, 2 runs (3 to 8 atoms): 17 to 136 s each on 4 vCPUs (AMD EPYC).", "vibrations by B3LYP-D4 in C-PCM water, in PySCF, 2 runs (3 to 8 atoms): 5 to 113 s each on 4 vCPUs (AMD EPYC).", "def2-TZVPD single points in PySCF, in four functionals in SMD water, and in ωB97M-V also in C-PCM and a vacuum, 21 runs (3 to 18 atoms): 11 to 1,584 s each on 4 vCPUs (AMD EPYC, Intel Xeon).", "vibrations by B3LYP-D4 in C-PCM water, in PySCF, 6 runs (13 to 21 atoms): 215 to 787 s each on 16 vCPUs (AMD EPYC).", "a search for forms with more bound waters by a learned potential (OrbMol-v2, with a cheap continuum), with single points by B3LYP-D4 in C-PCM water in PySCF, 2 runs (19 to 24 atoms): 58 to 105 s each on 8 vCPUs (AMD EPYC).", "a search of outer waters by a learned potential (OrbMol-v2, with a cheap continuum), 6 runs (44 to 57 atoms): 655 to 1,401 s each on 32 vCPUs (AMD EPYC).", "relaxation with outer waters by B3LYP-D4 in C-PCM water, in PySCF, 7 runs (44 to 52 atoms): 554 to 2,238 s each on 16 vCPUs (AMD EPYC, Intel Xeon).", "a search of outer waters by a learned potential (OrbMol-v2, with a cheap continuum), with a closed-shell stand-in for the centre, 3 runs (49 to 57 atoms): 862 to 1,395 s each on 32 vCPUs (AMD EPYC, Intel Xeon).", "def2-TZVPD single points in PySCF, in three functionals in SMD water, 2 runs (52 to 57 atoms): 877 to 1,378 s each on 32 vCPUs (AMD EPYC).", "def2-TZVPD single points in PySCF, in three functionals in SMD water, 4 runs (44 to 49 atoms): 518 to 1,180 s each on 16 vCPUs (AMD EPYC, Intel Xeon).", "vibrations with outer waters by B3LYP-D4 in C-PCM water, in PySCF, 9 runs (44 to 57 atoms): 1,465 to 3,515 s each on 32 vCPUs (AMD EPYC, Intel Xeon).", "relaxation of the likeliest forms by B3LYP-D4 in C-PCM water, in PySCF, 2 runs (21 to 24 atoms): 904 to 1,084 s each on 16 vCPUs (AMD EPYC).", "def2-TZVPD single points in PySCF, in four functionals in SMD water, and in ωB97M-V also in C-PCM and a vacuum, 4 runs (21 atoms): 614 to 1,068 s each on 8 vCPUs (AMD EPYC, Intel Xeon).", "relaxation with outer waters by B3LYP-D4 in C-PCM water, in PySCF, 2 runs (57 atoms): 1,934 to 1,971 s each on 32 vCPUs (AMD EPYC)."]}